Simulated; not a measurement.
{"formula": "V2W7", "space_group": "P-3m1", "property": "electric field gradients and quadrupole couplings", "method": {"name": "r²SCAN", "program": "dft", "known_error": "In our tests on 74 crystals, 83 quadrupole couplings of various elements lay typically 10% from the measured ones, and within 25% four times in five, though small ones can be far off."}, "notes": ["The gradients are for atoms at rest. Vzz is the tensor's principal value of largest size. A coupling is the size of eQVzz/h, for the isotope's tabulated quadrupole moment Q (Stone, IAEA, INDC(NDS)-0833, 2021). A site's number counts its element's sites in the structure's order.", "Spin–orbit coupling is left out, which can move the gradients at and beside W. In our tests it moved some heavy elements' by next to nothing, and Bi's in Bi₂Se₃ by over half.", "We haven't compared a gradient at W2 and W3 with measurement, so the known error doesn't cover it."], "caution": "Some of these results are doubtful; see the notes after them.", "structure": {"cell": {"a": 4.425, "c": 8.123}, "sites": [["V", "2d", "1/3", "2/3", 0.2214], ["W", "1a", 0, 0, 0], ["W", "2c", 0, 0, 0.332], ["W", "2d", "1/3", "2/3", 0.5565], ["W", "2d", "1/3", "2/3", 0.8887]], "relaxed_in": "r²SCAN", "starting_structure": "a guess, made by putting other elements into another crystal's structure, and relaxing or resizing it with learned potentials"}, "values": {"sites": {"V": {"Vzz_1e21_V_per_m2": 0.14, "asymmetry": 0.0, "Vzz_axis": "along c (towards a neighbouring W)", "isotope": "51V", "quadrupole_coupling_size_MHz": 0.174, "highest_NQR_line_MHz": 0.037}, "W1": {"Vzz_1e21_V_per_m2": null}, "W2": {"Vzz_1e21_V_per_m2": -2.33, "asymmetry": 0.0}, "W3": {"Vzz_1e21_V_per_m2": 2.23, "asymmetry": 0.0}, "W4": {"Vzz_1e21_V_per_m2": null}}}, "ground_state": {"method": "r²SCAN", "program": "dft", "energy_above_hull_meV_per_atom": 0, "magnetic_order": "none"}, "notes_on_the_results": {"notes": ["In 10²¹ V/m², Vzz comes out as +0.5 (asymmetry 0.00) at W1 and −0.59 (asymmetry 0.00) at W4. That isn't given as a value, since it changes much with the k-points.", "At V, a coarser mesh of k-points changes the gradient by 19%.", "By Löwdin's projections, V's d orbitals hold 3.92 electrons, and dxy + dx²−y² − (dxz + dyz)/2 − dz² is +0.01, with z along the axis of Vzz. These counts move charge from anions to cations, so they compare only between sites with like neighbours, and to about 0.03 electron. A positive imbalance makes Vzz more positive, but uneven p orbitals, which aren't counted, often outweigh it.", "At W2 and W3, a coarser mesh of k-points may change the gradient by up to a quarter, or by 0.04 × 10²¹ V/m² where it is small."]}, "run_times": {"this_property": ["r²SCAN single point with electric field gradients, 2 runs (9 atoms): 11 s (1,800 k-points) and 18 s (3,630 k-points) on 16 vCPUs (AMD EPYC).", "r²SCAN single point (9 atoms, 726 k-points): 20 s on 4 vCPUs (AMD EPYC).", "Together these used 9.1 vCPU-minutes."]}}